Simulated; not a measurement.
{"formula": "BaSrO2", "space_group": "P4/mmm", "property": "phonon spectrum", "method": {"name": "harmonic phonons by finite displacements in r²SCAN", "program": "Our DFT code for the forces and phonopy 4.13 for the interpolation, with our own scripts for the force constants and sums", "known_error": "In our tests of r²SCAN, 11 of 136 crystals with a measured structure had an imaginary mode, and in 7 crystals whose lowest mode was at 20i to 73i cm⁻¹, VASP's lay within 9 cm⁻¹ of it."}, "notes": ["The force constants are from frozen waves at 15 distinct wavevectors, on a superlattice that is at least 18 Å across.", "The LO–TO splitting is from Born charges and ε∞ found by perturbation theory in our DFT code with r²SCAN.", "The optical frequencies at Γ are without the shift of the longitudinal modes.", "The zone's boundary is listed only where a wave doubles the cell.", "The dispersion's lines are in the reciprocal axes of the conventional cell, and run from Γ up to the wave that doubles the primitive cell. A point with * is interpolated, which is least sure for the lowest branches, and can make a real mode imaginary. At ζ = 0 the longitudinal modes have their shift for that direction.", "A negative frequency is an imaginary one.", "The remaining notes are on the crystal's structure and ground state.", "The gap in r²SCAN is typically 20 to 30% too narrow, by our tests."], "caution": "Some of these results are doubtful; see the notes after them.", "structure": {"cell": {"a": 3.8, "c": 5.368}, "sites": [["Ba", "1a", 0, 0, 0], ["Sr", "1d", 0.5, 0.5, 0.5], ["O", "1b", 0, 0, 0.5], ["O", "1c", 0.5, 0.5, 0]], "relaxed_in": "r²SCAN", "starting_structure": "a calculated one from the Materials Project"}, "values": {"has_imaginary_modes": true, "most_imaginary_frequency_cm-1": -27, "most_imaginary_at": "Γ", "highest_frequency_cm-1": 451, "optical_frequencies_at_gamma_cm-1": [-27, 78, 78, 102, 102, 166, 220, 220, 286], "highest_longitudinal_frequency_at_gamma_cm-1": 450, "frequencies_at_zone_boundary_cm-1": {"M": [22, 79, 79, 85, 117, 120, 120, 198, 198, 255, 256, 256], "Z": [64, 64, 82, 82, 112, 112, 117, 134, 223, 223, 297, 435], "X": [77, 77, 88, 99, 147, 153, 158, 162, 271, 287, 328, 418], "R": [77, 78, 78, 78, 158, 174, 185, 194, 289, 298, 359, 446], "A": [110, 110, 112, 118, 118, 121, 202, 230, 230, 234, 234, 351]}, "dispersion_cm-1": {"(ζ, 0, 0)": {"ζ = 0": [-27, 0, 0, 0, 78, 100, 102, 161, 166, 220, 286, 438], "ζ = 1/8*": [22, 30, 38, 54, 93, 101, 113, 165, 200, 231, 284, 436], "ζ = 1/4": [50, 51, 77, 95, 101, 125, 137, 160, 256, 267, 279, 430], "ζ = 3/8*": [65, 75, 87, 97, 134, 149, 154, 156, 274, 278, 313, 421], "ζ = 1/2": [77, 77, 88, 99, 147, 153, 158, 162, 271, 287, 328, 418]}, "(ζ, ζ, 0)": {"ζ = 0": [-27, 0, 0, 0, 78, 100, 102, 161, 166, 220, 286, 438], "ζ = 1/8*": [34, 36, 52, 74, 101, 108, 117, 163, 224, 229, 282, 433], "ζ = 1/4": [63, 63, 79, 112, 113, 123, 150, 166, 245, 268, 271, 386], "ζ = 3/8*": [56, 76, 86, 99, 119, 127, 136, 193, 238, 254, 260, 307], "ζ = 1/2": [22, 79, 79, 85, 117, 120, 120, 198, 198, 255, 256, 256]}, "(0, 0, ζ)": {"ζ = 0": [0, 0, 0, 78, 78, 102, 102, 147, 215, 220, 220, 450], "ζ = 1/8*": [21, 21, 39, 85, 85, 100, 100, 147, 220, 220, 229, 451], "ζ = 1/4*": [40, 40, 74, 94, 94, 99, 99, 146, 222, 222, 259, 449], "ζ = 3/8*": [56, 56, 88, 88, 102, 108, 108, 140, 223, 223, 286, 441], "ζ = 1/2": [64, 64, 82, 82, 112, 112, 117, 134, 223, 223, 297, 435]}}, "density_of_states": {"bin_width_cm-1": 25, "percent_of_modes": [0, 1, 7, 19, 11, 12, 10, 4, 2, 4, 8, 8, 3, 2, 1, 1, 2, 3, 0], "percent_imaginary": "<0.1"}, "mean_frequency_cm-1": null, "zero_point_energy_meV_per_atom": null, "vibrational_entropy_J_per_K_mol_atoms": null, "isochoric_heat_capacity_J_per_K_mol_atoms": null}, "ground_state": {"method": "r²SCAN", "program": "our DFT code", "energy_above_hull_meV_per_atom": 52, "magnetic_order": "none"}, "notes_on_the_results": {"notes": ["There are imaginary modes at 1 of the 15 wavevectors that were calculated. The lowest calculated mode is 27i cm⁻¹ at Γ. It has 81% of its kinetic energy on O and 19% on Sr, and moves the atoms mostly along c. O moves furthest. So the crystal would distort at 0 K, unless zero-point motion prevents it. Heat can make such a structure stable, which harmonic phonons can't show.", "The sums over the modes don't count as values, since they need every mode to be real. With every imaginary mode taken as a real one of the same size, the sums over the zone give a mean frequency of 180 cm⁻¹, a zero-point energy of 33.5 meV per atom, and at 298 K an entropy of 33.5 and a heat capacity of 23.1 J/(K·mol of atoms).", "The remaining notes are on the crystal's structure and ground state.", "Another structure of this formula, one from the Materials Project in space group R-3m, lies 29 meV per atom below the crystal."]}, "run_times": {"this_property": ["Our DFT code, r²SCAN single point, 19 runs: from 7 s (4 atoms, 256 k-points) to 22 s (8 atoms, 128 k-points) on 4 vCPUs (AMD EPYC), summing to 4.7 min.", "Our DFT code, r²SCAN single point, 27 runs: from 8 s (16 atoms, 64 k-points) to 28 s (32 atoms, 32 k-points) on 16 vCPUs (AMD EPYC), summing to 7.3 min.", "Our DFT code, r²SCAN DFPT permittivity and Born charges with their ground state (4 atoms, 245 k-points, further k-points of its own for the field's response): 13 s on 4 vCPUs (AMD EPYC).", "phonopy, phonon spectrum and thermal properties from given force constants (4 atoms): 1 s on 4 vCPUs (AMD EPYC).", "phonopy, phonon density of states from given force constants (4 atoms): 2 s on 4 vCPUs (AMD EPYC).", "phonopy, phonon dispersion from given force constants (4 atoms): 1 s on 4 vCPUs (AMD EPYC).", "Together these used 2.3 vCPU-hours."]}}